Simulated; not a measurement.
{"formula": "Ba2SnBiSb", "space_group": "Pmmn", "property": "Bader charges", "method": {"name": "r²SCAN+rVV10, with Bader's analysis of the density", "program": "our DFT code", "known_error": "In our tests on over 100 crystals, our DFT code's and VASP's mean charges of an element differed by 0.01 e in the median, and by about 0.3 e at most, in perchlorates, where our DFT code's match a calculation with all the electrons."}, "notes": ["A Bader charge is not an oxidation state: in a salt it's usually smaller, and in an alloy it also counts how the atoms share the space.", "Our own script averages the atoms' charges, and gives any maximum of the density on a bond between two like atoms of a non-metal or metalloid to those atoms.", "Electrons between the atoms, as in an electride, count as an atom's unless the density has a maximum there.", "The values leave out spin–orbit coupling."], "values": {"mean_charges_e": {"Ba": 1.24, "Sn": -0.79, "Bi": -0.52, "Sb": -1.17}, "mean_basin_volumes_Å3": {"Ba": 30.2, "Sn": 37.6, "Bi": 41.5, "Sb": 44.1}}, "structure": {"origin_choice": 2, "cell": {"a": 4.846, "b": 10.223, "c": 7.413}, "sites": [["Ba", "4e", 0.25, 0.5293, 0.2481], ["Sn", "2a", 0.25, 0.25, 0.5516], ["Bi", "2b", 0.25, 0.75, 0.7095], ["Sb", "2a", 0.25, 0.25, 0.9478]], "relaxed_in": "r²SCAN+rVV10", "starting_structure": "a calculated one from the Alexandria database"}, "ground_state": {"method": "r²SCAN+rVV10", "program": "our DFT code", "energy_above_hull_meV_per_atom": 46, "magnetic_order": "none"}, "run_times": {"this_property": ["Our DFT code, r²SCAN+rVV10 single point with Bader charges (10 atoms, 240 k-points): 23 s on 16 vCPUs (Intel Xeon)."]}}